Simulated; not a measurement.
{"formula": "Cu10GaAl6", "space_group": "P-31m", "property": "relaxed structure and formation energy", "method": {"name": "r²SCAN", "program": "dft", "known_error": "On alloys and other crystals with few anions or none in our tests, it missed measured formation enthalpies by 0.05 eV per atom and volumes by 1.5% on average. Its competing phases and elements may have used any of our builds. Put on one zero, their energies agreed within 0.13 meV per atom in nine of ten, but about one magnetic run in fifty ended in another state."}, "notes": ["A learned potential took the relaxation's first steps, and DFT finished it. No distortion of lower symmetry was looked for, except any that an order of spins or orbitals brings, so the crystal may be unstable against one.", "The hull is built from a list of measured and predicted phases of these elements, in the same method. Most of those were relaxed by a learned potential and then loosely by DFT, which in a few left the potential's cell as it was.", "In our tests the cohesive energies of 22 transition metals missed by 0.4 eV per atom on average, and a compound carries its elements' errors in proportion.", "The states at the Fermi level are averaged over about 0.1 eV.", "A label such as Cu1 counts that element's sites, in the structure's order.", "The formation energy is relative to fcc Cu, α-Ga and fcc Al.", "Our list of phases has no other structure of this formula, so none was compared."], "structure": {"cell": {"a": 7.113, "c": 5.059}, "sites": [["Cu", "2c", "1/3", "2/3", 0], ["Cu", "2d", "1/3", "2/3", 0.5], ["Cu", "6k", 0.3023, 0, 0.3316], ["Ga", "1a", 0, 0, 0], ["Al", "6k", 0.3559, 0, 0.8132]], "relaxed_in": "r²SCAN", "before_relaxation": {"source": "a calculated one from the Alexandria database", "space_group": "P-31m", "cell": {"a": 7.187, "c": 5.119}, "sites": [["Cu", "2c", "1/3", "2/3", 0], ["Cu", "2d", "1/3", "2/3", 0.5], ["Cu", "6k", 0.2956, 0, 0.3295], ["Ga", "1a", 0, 0, 0], ["Al", "6k", 0.3607, 0, 0.8083]]}}, "values": {"formation_energy_eV_per_atom": -0.136, "energy_above_hull_meV_per_atom": 86, "cohesive_energy_eV_per_atom": 3.86, "band_gap_eV": 0.0, "states_at_fermi_level_per_eV_per_atom": 0.2, "unenhanced_sommerfeld_coefficient_mJ_per_K2_per_mol_of_atoms": 0.48, "density_g_per_cm3": 6.5, "volume_Å3_per_atom": 13.04, "magnetic_order": "none", "dimensions_of_bonding": 3, "is_polar": false, "nearest_neighbours_Å": {"Cu–Al": 2.47, "Cu–Cu": 2.53, "Ga–Al": 2.7}, "neighbours": {"Cu1": "6 Al at 2.48 Å and 2 Cu at 2.53 Å", "Cu2": "8 Cu (2 at 2.53 and 6 at 2.63 Å) and 6 Al at 2.79 Å", "Cu3": "5 Al (3 at 2.47, 1 at 2.54 and 1 at 2.65 Å), 4 Cu (2 at 2.63 and 2 at 2.74 Å) and 1 Ga at 2.73 Å", "Ga": "6 Al at 2.70 Å and 6 Cu at 2.73 Å", "Al": "9 Cu at 2.47 to 2.79 Å, 1 Ga at 2.70 Å and 1 Al at 2.79 Å"}, "lowest_mixture_of_other_formulas": [{"formula": "Cu9Al4", "space_group": "P-43m", "share_of_atoms": 0.535, "formation_energy_eV_per_atom": -0.23, "structure_is_from": "the Materials Project"}, {"formula": "CuAl", "space_group": "C2/m", "share_of_atoms": 0.377, "formation_energy_eV_per_atom": -0.238, "structure_is_from": "the Materials Project"}, {"formula": "CuGa2", "space_group": "Fm-3m", "share_of_atoms": 0.088, "formation_energy_eV_per_atom": -0.099, "structure_is_by_analogy": true}], "energy_above_that_mixture_meV_per_atom": 86}, "notes_on_the_results": {"notes": ["The CuGa₂ in the mixture lies 21 meV per atom below a measured form, which is in space group P4/mmm (COD 1524302).", "No lower state came from starting with parallel spins."]}, "run_times": {"relaxation_and_ground_state": ["The learned potential PET-MAD, first guess at the structure, which DFT may not use (17 atoms): 13 s on 4 vCPUs (AMD EPYC).", "r²SCAN single point, 2 runs (17 atoms): 17 s (175 k-points, light settings) and 28 s (80 k-points, spin-polarised) on 4 vCPUs (Intel Xeon).", "r²SCAN single point, 3 runs (17 atoms): from 8 s to 16 s (both of those: 175 k-points, spin-polarised, light settings) on 16 vCPUs (Intel Xeon), summing to 35 s.", "r²SCAN relaxation (17 atoms, 162 k-points, 5 steps): 11 s on 16 vCPUs (Intel Xeon).", "r²SCAN single point with band energies (17 atoms, 288 k-points, bands at 144 k-points): 10 s on 16 vCPUs (AMD EPYC).", "Together these used 19 vCPU-minutes."]}}